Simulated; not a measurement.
{"formula": "CdGaON", "space_group": "Pca2_1", "property": "band gap's change with temperature", "method": {"name": "the non-adiabatic theory of Allen, Heine and Cardona, with r²SCAN's electrons and harmonic phonons from displaced atoms in a supercell, and a learned potential's thermal expansion", "program": "VASP 6.6.1, with our DFT code for the Born charges, the electronic permittivity and the expansion's effect on the gap; UPET 0.3.1 for the learned potentials; phonopy 4.13.0 to test the phonons; and our own scripts for the force constants, the longest polar waves, Fröhlich's estimate and the expansion", "known_error": "In our tests on tetrahedral group IV, III–V and II–VI semiconductors, 12 slopes near 300 K were typically 12% off measurement, mostly too gentle, and 15 zero-point shifts 40% off (most against the values in Miglio et al., arXiv:2011.12765), mostly too large in size, but other crystals may err far more: in LiH the method missed nearly all of the gap's measured fall from 0 to 300 K."}, "notes": ["Each shift, and each change of the cell, is from the static crystal, whose atoms are at rest. A band edge's shift is positive upward in energy. The edges' wave vectors are the ground state's, and a real or warm crystal may order its valleys otherwise. Excitons, spin–orbit coupling and the phonons' anharmonicity are left out.", "The thermal expansion is by the quasi-harmonic approximation to first order, in the learned potential PET-OMAD, on a structure that the potential relaxed and DFT didn't. Its strains are put on the cell that is given, and DFT gives their effect on the gap.", "Such potentials' expansions are typically 10 to 20% off measurement, and sometimes far more, and they often err on which axis expands more.", "The phonons were calculated in one supercell, of 64 atoms and with one wave vector for its electrons, and interpolated to a mesh of 14×12×14, with a correction for longer polar waves.", "A broadening of the levels by 20 meV leaves the polar phonons' part of the slope unsure by about 20%, and usually too steep.", "The interpolation has the atoms' dipoles but not their quadrupoles, which overstates the piezoelectric coupling to sound, and can steepen the gap's fall by a few hundredths of a meV/K.", "Fröhlich's binding, αħω, is what the field of the polar phonons alone would give a carrier at its band edge, and is only for comparison. Its mass is the square of the mean of √m over directions and over the edge's bands, a polar phonon's energy from the edge.", "The gap at 300 K is the ground state's gap plus the shift, so it has that gap's error.", "The remaining notes are on the crystal's structure and ground state.", "The gap of an oxide of Zn, Cd, In or tetravalent Sn in r²SCAN is often half the real one."], "values": {"slope_at_300_K_meV_per_K": -0.37, "zero_point_shift_meV": -179, "shift_at_300_K_meV": -243, "change_from_0_to_300_K_meV": -64, "band_gap_at_300_K_in_r²SCAN_eV": 0.62, "by_vibrations_at_a_fixed_lattice": {"slope_at_300_K_meV_per_K": -0.31, "zero_point_shift_meV": -157, "shift_at_300_K_meV": -212}, "by_thermal_expansion": {"slope_at_300_K_meV_per_K": -0.06, "zero_point_shift_meV": -21, "shift_at_300_K_meV": -31}, "valence_edge_at_a_fixed_lattice": {"at": "Γ", "slope_at_300_K_meV_per_K": 0.2, "zero_point_shift_meV": 106, "shift_at_300_K_meV": 141}, "conduction_edge_at_a_fixed_lattice": {"at": "Γ", "slope_at_300_K_meV_per_K": -0.11, "zero_point_shift_meV": -51, "shift_at_300_K_meV": -71}, "frohlich_coupling": {"hole": 1.5, "electron": 0.5}, "frohlich_binding_meV": {"hole": 97, "electron": 31}, "frohlich_mass_m_e": {"hole": 1.4, "electron": 0.15}, "mean_electronic_permittivity": 5.7, "mean_static_permittivity": 11.2, "mean_polar_phonon_meV": 63, "mean_phonon_meV": 42, "rms_displacement_along_one_axis_pm": {"N": {"0 K": 5.1, "300 K": 7.4}, "O": {"0 K": 5.6, "300 K": 8.9}, "Ga": {"0 K": 3.6, "300 K": 6.8}, "Cd": {"0 K": 3.9, "300 K": 9.1}}, "volume_change_in_a_learned_potential_percent": {"0 K": 0.82, "300 K": 1.28}, "axes_change_at_300_K_in_a_learned_potential_percent": {"a": 0.58, "b": 0.14, "c": 0.55}}, "structure": {"cell": {"a": 5.803, "b": 6.92, "c": 5.347}, "sites": [["Cd", "4a", 0.0711, 0.1448, 0], ["Ga", "4a", 0.0909, 0.6051, 0.0097], ["O", "4a", 0.0479, 0.1516, 0.4268], ["N", "4a", 0.1042, 0.5937, 0.3694]], "relaxed_in": "r²SCAN", "starting_structure": "a calculated one from the Open Quantum Materials Database"}, "ground_state": {"method": "r²SCAN", "program": "our DFT code", "energy_above_hull_meV_per_atom": 51, "band_gap_eV": 0.87, "magnetic_order": "none"}, "notes_on_the_results": {"notes": ["A second learned potential, PET-MAD, gives its own expansion, likewise of a structure that it relaxed, which moves the gap by −17 meV at 0 K and −21 meV at 300 K, with a slope of −0.031 meV/K.", "Halving that mesh moves the shifts at 0 and 300 K by 20 and 14 meV, and the slope by 0.03 meV/K.", "In VASP's runs for the vibrations, the gap between the wave vectors of the ground state's edges is 0.86 eV before any shift."]}, "run_times": {"this_property": ["Our DFT code, r²SCAN single point, 8 runs (16 atoms): from 21 s (120 k-points) to 32 s (200 k-points) on 4 vCPUs (AMD EPYC), summing to 3.5 min.", "Our DFT code, r²SCAN DFPT permittivity and Born charges with their ground state (16 atoms, 120 k-points, 1,188-point k-mesh for the density and further k-points of its own for the field's response): 6.1 min on 16 vCPUs (AMD EPYC).", "The learned potential PET-OMAD, relaxation, and quasi-harmonic phonons in supercells (16-atom unit cell): 2.7 min on 4 vCPUs (AMD EPYC).", "Our DFT code, r²SCAN single point with band energies, 7 runs (16 atoms, 120 k-points, bands at 42 k-points): 10 to 13 s each on 16 vCPUs (AMD EPYC), summing to 81 s.", "The learned potential PET-MAD, relaxation, and quasi-harmonic phonons in supercells (16-atom unit cell): 3.3 min on 4 vCPUs (AMD EPYC)."]}}